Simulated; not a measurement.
{"formula": "MnNpBr6", "space_group": "R-3", "property": "relaxed structure and formation energy", "method": {"name": "r²SCAN+U (U = 1.7 eV on Mn and 1 eV on Np)", "program": "dft", "known_error": "On 18 oxides and halides of Np and Pu in our tests, each left out of the fit of its elements' energies, it missed measured formation enthalpies by 0.04 eV per atom on average, but, partly against estimated enthalpies, it put some halides 0.05 to 0.27 too low."}, "notes": ["A learned potential took the relaxation's first steps, and DFT finished it. No distortion of lower symmetry was looked for, except any that an order of spins or orbitals brings, so the crystal may be unstable against one.", "The values with spin–orbit coupling rest on a further run, with no atom moved and the spins started along c. All the others leave it out.", "The hull is built from a list of measured and predicted phases of these elements, in the same method. Most of those were relaxed by a learned potential and then loosely by DFT, which in a few left the potential's cell as it was.", "The energies of the metals with a U, and of O₂, F₂ and Cl₂, each have a shift that is fitted to measured formation enthalpies.", "In our tests on halides, partly against estimated enthalpies, the method favoured trivalent Np too much, by up to 0.25 eV per atom, which bears on the energy above the hull.", "The formation energy is relative to Mn's fitted energy, Np's fitted energy and solid Br₂.", "Our list of phases has no other structure of this formula, so none was compared.", "The moments on neptunium are the spins alone, without the orbital moment, which opposes the spin and is usually as large or larger. The real moments on neptunium, and their order, may be quite different, or they may vanish.", "Neptunium has no stable isotope, so this crystal is radioactive.", "The formation energy isn't corrected for spin–orbit coupling.", "In our tests on five chlorides and bromides, the gap in r²SCAN with a U was up to 1.5 eV too narrow.", "r²SCAN+U can choose the wrong magnetic order, or give one to a crystal that really has none."], "caution": "Some of these results are doubtful; see the notes after them.", "values": {"formation_energy_eV_per_atom": -1.452, "energy_above_hull_meV_per_atom": 14, "band_gap_eV": 1.52, "gap_is_direct": false, "least_direct_gap_eV": 1.59, "density_g_per_cm3": 5.07, "volume_Å3_per_atom": 31.6, "magnetic_order": "ferromagnetic", "kind_of_order_is_decided_in_this_method": true, "net_moment_μB_per_formula_unit": 8.0, "band_gap_with_spin_orbit_eV": 1.55, "dimensions_of_bonding": 3, "is_polar": false, "nearest_neighbours_Å": {"Mn–Br": 2.7, "Np–Br": 2.78}, "neighbours": {"Mn": "6 Br at 2.70 Å [MnBr₆ octahedron]", "Np": "6 Br at 2.78 Å [NpBr₆ octahedron]", "Br": "1 Mn at 2.70 Å and 1 Np at 2.78 Å"}, "lowest_mixture_of_other_formulas": [{"formula": "NpBr4", "space_group": "C2/m", "share_of_atoms": 0.625, "formation_energy_eV_per_atom": -1.583, "structure_is_by_analogy": true}, {"formula": "MnBr2", "space_group": "R-3m", "share_of_atoms": 0.375, "formation_energy_eV_per_atom": -1.272, "structure_is_from": "the Materials Project"}], "energy_above_that_mixture_meV_per_atom": 14}, "structure": {"cell": {"a": 6.82, "c": 18.824}, "sites": [["Mn", "3a", 0, 0, 0], ["Np", "3b", 0, 0, 0.5], ["Br", "18f", 0.0049, 0.3437, 0.7483]], "relaxed_in": "r²SCAN+U (U = 1.7 eV on Mn and 1 eV on Np)", "before_relaxation": {"source": "a calculated one from the Alexandria database", "space_group": "R-3", "cell": {"a": 6.926, "c": 18.786}, "sites": [["Mn", "3a", 0, 0, 0], ["Np", "3b", 0, 0, 0.5], ["Br", "18f", 0.0079, 0.3581, 0.7478]]}}, "notes_on_the_results": {"notes": ["Through its 6 Br, Mn shares corners with 6 Np. Through its 6 Br, Np shares corners with 6 Mn.", "Occupations of the d and f shells' natural orbitals, out of 1 for each spin, with U = 1.7 eV on Mn and 1 eV on Np: Mn, majority 1.00 × 3, 0.99 × 2 and minority 0.09 × 2, 0.02 × 3; Np, majority 1.00 × 3, 0.18, 0.17 × 2, 0.00 and minority 0.09 × 3, 0.03 × 2, 0.02, 0.00. These 5f orbitals are found without spin–orbit coupling, which would mix them, so the real states are combinations of them.", "The electrons with a U may settle in several states, and this is the lowest that a search found in this cell.", "The band gap is indirect, from the zone-boundary point k = (0.5, 0, 0.5) to the zone-boundary point k = (0, 0, 1.5). Both edges of the gap belong to the majority spin. The least direct gap within one spin lies at the zone-boundary point k = (0.5, 0, 0.5). Here k is in the reciprocal axes of the conventional cell."]}, "run_times": {"relaxation_and_ground_state": ["The learned potential PET-OMat, first guess at the structure, which DFT may not use (8 atoms): 8 s on 4 vCPUs (AMD EPYC).", "r²SCAN+U single point, 12 runs (spin-polarised): from 14 s (8 atoms, 3×3×3 k-mesh, light settings) to 94 s (8 atoms, 196 k-points) on 4 vCPUs (Intel Xeon), summing to 8.3 min.", "r²SCAN+U single point, 6 runs (spin-polarised): from 24 s (32 atoms, 8 k-points, light settings) to 4.6 min (32 atoms, 64 k-points) on 16 vCPUs (Intel Xeon), summing to 10 min.", "r²SCAN+U search for the lowest filling of the orbitals, 2 runs (8 atoms, 16 k-points, spin-polarised, light settings): 18 s to 2.9 min each on 4 vCPUs (Intel Xeon).", "r²SCAN+U relaxation (8 atoms, 50 k-points, spin-polarised, 7 steps): 27 s on 16 vCPUs (AMD EPYC).", "r²SCAN+U single point with band energies, 2 runs (8 atoms, 256 k-points, spin-polarised): 21 s (bands at 10 k-points) and 24 s (bands at 42 k-points) on 16 vCPUs (Intel Xeon).", "r²SCAN+U single point with band energies (8 atoms, 3×3×3 k-mesh, bands at 16 k-points, spin-polarised): 46 s on 4 vCPUs (Intel Xeon).", "r²SCAN+U+SOC single point with band energies (8 atoms, 3×3×3 k-mesh, bands at 16 k-points): 43 s on 16 vCPUs (Intel Xeon).", "Together these used 4.0 vCPU-hours."]}}